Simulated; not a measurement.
{"formula": "Ba3CdTa2O9", "space_group": "P-3m1", "property": "effective masses", "method": {"name": "r²SCAN without spin–orbit coupling or phonons, as the bare bands' conductivity masses, averaged over each edge's carriers at 300 K", "program": "The DFT code and BoltzTraP2 26.3.1", "known_error": "In our tests against HSE06 with spin–orbit coupling, r²SCAN's mean masses were 8% off for the electrons of 12 semiconductors and 13% off for the holes of nine, which were mostly too light."}, "notes": ["A carrier's mass is the harmonic mean over directions.", "The distance to the next band is the least at one k-point, among the states within 0.1 eV of the edge.", "Spin–orbit coupling on its heavy atoms can change the masses markedly.", "Coordinates of k are in the reciprocal axes of the conventional cell.", "The remaining notes are on the crystal's structure and ground state.", "In a wide-gap oxide of Ti, V, Nb, Ta, Mo or W, the gap in r²SCAN is typically 0 to 15% below the measured edge of absorption, by our tests.", "With spin–orbit coupling a gap in r²SCAN is usually too narrow, so it needn't be nearer the real one than the gap without."], "caution": "Some of these results are doubtful; see the notes after them.", "structure": {"cell": {"a": 5.885, "c": 7.273}, "sites": [["Ba", "1a", 0, 0, 0], ["Ba", "2d", "1/3", "2/3", 0.3369], ["Cd", "1b", 0, 0, 0.5], ["Ta", "2d", "1/3", "2/3", 0.832], ["O", "3e", 0.5, 0, 0], ["O", "6i", 0.1767, 0.8233, 0.6864]], "relaxed_in": "r²SCAN", "starting_structure": "a calculated one from the Materials Project"}, "values": {"electron_mass_mₑ": 1.3, "electron_masses_by_direction_mₑ": {"in the ab plane": 0.98, "along c": 3.1}, "electron_density_of_states_mass_mₑ": 1.4, "effective_density_of_conduction_states_at_300_K_per_cm3": 4e+19, "conduction_bottom_at": "Γ", "distance_to_the_next_conduction_band_eV": 0.14, "hole_mass_mₑ": 1.4, "hole_masses_by_direction_mₑ": {"in the ab plane": 1.4, "along c": 1.4}, "hole_density_of_states_mass_mₑ": 8.4, "effective_density_of_valence_states_at_300_K_per_cm3": 6.1e+20, "valence_top_at": "near k = (0.16, 0.16, 0)", "distance_to_the_next_valence_band_eV": 0.0}, "ground_state": {"method": "r²SCAN", "program": "dft", "energy_above_hull_meV_per_atom": 0, "magnetic_order": "none"}, "notes_on_the_results": {"notes": ["HSE06 puts the valence top at A, so the holes' masses may differ from these."]}, "run_times": {"this_property": ["r²SCAN single point with band energies (15 atoms, 4×4×4 k-mesh, bands at 38 k-points): 13 s on 4 vCPUs (AMD EPYC).", "r²SCAN single point with band energies, 5 runs (15 atoms, 4×4×4 k-mesh): from 8 s (bands at 258 k-points) to 17 s (bands at 320 k-points) on 16 vCPUs (AMD EPYC), summing to 57 s.", "BoltzTraP2, band interpolation and Boltzmann transport (15 atoms, 10 bands, 757 irreducible k-points): 22 s on 4 vCPUs (Intel Xeon).", "Together these used 18 vCPU-minutes."]}}